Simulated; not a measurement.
{"title": "On fluorinated α-Al₂O₃(0001), with 10.2 F per nm², one Al atom takes 3 CH₃ in exchange for the surface's halide", "sort": "ligand exchange", "process": "A model of a step in thermal atomic layer etching. Materials and reagents are varied systematically, so this pair needn't be a known or workable etch.", "surface": "fluorinated α-Al₂O₃(0001), with 10.2 F per nm². The reacting atom is one of the top Al atoms, chosen for its bonds to F. As prepared it has 2 O and 2 F as neighbours, of which 1 F is terminal. But the starting surface here is a rebuilt form that a search found, 0.97 eV below the prepared one in r²SCAN+rVV10, in which the Al atom has moved 5.5 Å and has 3 F and 3 O as neighbours.", "notation": "Each energy is that of its equation's right side less the left, so it's negative where energy is released. What isn't in square brackets is a gas.", "series": [{"series": "On fluorides and fluorinated surfaces, a metal atom takes 3 CH₃ in exchange for the surface's halide", "what_changes": "the surface", "here": "fluorinated α-Al₂O₃(0001), with 10.2 F per nm²"}, {"series": "On surfaces of Al₂O₃ that end in a halide, a metal atom takes 3 CH₃ in exchange for the surface's halide", "what_changes": "the face or the site", "here": "fluorinated α-Al₂O₃(0001), with 10.2 F per nm²"}, {"series": "On fluorinated α-Al₂O₃(0001), with 10.2 F per nm², one Al atom takes 3 of an anionic ligand in exchange for the surface's halide", "what_changes": "the ligand", "here": "CH₃"}, {"series": "On fluorinated α-Al₂O₃(0001), with 10.2 F per nm², one Al atom takes one CH₃ after another", "what_changes": "their number", "here": 3}, {"series": "On fluorides and fluorinated surfaces, a metal atom takes as many CH₃ as its valence", "what_changes": "the surface", "here": "fluorinated α-Al₂O₃(0001), with 10.2 F per nm²"}], "method": {"slab": "The slab was cut from the bulk crystal, with 4 Al–O₃–Al layers, of which the lowest is held. Some of the top layer's O were each exchanged for two F, at places that were sought with the learned potential PET-MAD and ranked in r²SCAN+rVV10. Its back has the same ending, which is held too. For this record DFT relaxed all but the 42 held atoms of the slab's 154 (Al₅₆O₇₀F₂₈), in a periodic cell of 12.58 by 12.58 Å at 120° (1.37 nm²) that is 30 Å high.", "dft": "Plane-wave PAW DFT in our DFT code, with a cutoff of 570 eV (around which the plane waves fade out), the Γ point alone, Gaussian smearing of 0.02 eV and a dipole correction. Each gas is one molecule in a box, at the same cutoff. Structures were converged on r²SCAN+rVV10's own forces, to 0.03 eV/Å unless a doubt says otherwise, by our optimiser, in which a learned potential only chooses the next point. Each energy is then a single point with a search for lower electronic states, magnetic ones included. The values in HSE06-D3(BJ), rev-vdW-DF2, RPBE and ωB97M-V are such single points on r²SCAN+rVV10's structures, and not those methods' own minima or saddles. RPBE has no dispersion term, so can put a state that dispersion binds, as it does a large adsorbed molecule, far too high.", "search": "Each changed surface was searched with the potential PET-MAD-S 1.6, learned from r²SCAN without spin, with D3(BJ) added, in 432 to 672 relaxations from random starts, short hot dynamics, ligands placed anew and hops of anions. Only forms in which every ligand is whole and bonded to the reacting atom, and no other metal atom has moved by over 1.6 Å, were counted. Those counts include a deeper search, from new starts and with more moves of anions, for the starting surface, the surface with 2 CH₃ on its Al atom and 2 F fewer, the surface with 3 CH₃ on its Al atom and 3 F fewer and the surface without its Al atom and 3 F. The prepared surface stays the start unless DFT puts another form over 0.1 eV lower. A further search began from a form of the state before that DFT had relaxed. The vacancy was also searched without the limit on moves, which found nothing over 0.1 eV below the given form. More starts were then made from these states' forms and their relatives' (with other ligands, or more or fewer, on this slab or a like one), and most were first relaxed and ranked with a second learned potential. Such a start led DFT to the given form of [the starting surface], [the surface with 2 CH₃ on its Al atom and 2 F fewer] and [the surface without its Al atom and 3 F]. This record's counts and times leave out that ranking, and the starts that weren't kept. Molecules' shapes and spins were searched with the learned potential OrbMol-v2. DFT relaxed the lowest one or few of each, and its own lowest is given. A lower form may exist."}, "known_errors": ["This sort missed our check against the temperatures at which chlorosilanes and TiCl₄ begin to etch fluoride powders, which tests only an order. Over 17 cases, the energy of an atom's whole removal from one flat face in r²SCAN+rVV10 put 28 of 38 like pairs (74%) in the measured order, where the mark was 75% and chance gives 50%. Those cases rest on seven slabs, and no other ligand or sort of surface was tested.", "A search with twice the effort and another seed led DFT to a form of one of the changed surfaces over 0.1 eV lower in 11 of 46 repeated cases (by up to 1.33 eV). Those repeats were made without any deeper search. On halides, slabs with 1.5 to 2.1 times the atoms changed 12 cases' energies by 0.076 eV on average (2.1% of their mean size), and by at most 0.22. VASP, on the same structures and where it found the same total moments, changed 26 cases' energies by 0.035 eV on average (1.3% of their mean size), and by at most 0.18. A finer k-mesh changed 24 cases' energies by 0.007 eV on average (0.2% of their mean size), and by at most 0.08.", "With two or more ligands on the atom, one search alone can miss a far lower form. ", "Molecules and crystals passed our check of the changes between like cases, against measured or tabulated enthalpies, which include the vibrations that these energies lack. r²SCAN+rVV10's mean errors, with their shares of the enthalpies' mean size, were 0.17 eV (5%) for 19 sublimations of halides, 0.10 eV (9%) for 13 gaseous dimers and adducts, 0.31 eV (33%) for 9 gas reactions that each exchange two to four F for Cl (half of it from InF₃ alone) and 0.33 eV (35%) for 4 reactions that form gaseous acetylacetonates. In the first two groups its values mostly lie above the enthalpies. On r²SCAN+rVV10's structures the four shares were 4, 8, 50 and 52% in HSE06-D3(BJ); 11, 10, 39 and 46% in rev-vdW-DF2; 43, 42, 41 and 53% in RPBE; 4, 5, 35 and 24% in ωB97M-V.", "Energies are electronic ones, extrapolated to no smearing, with no zero-point, thermal or entropy terms and no spin–orbit coupling. They hold for this slab and coverage, and the slab's size wasn't varied for this case.", "These are differences between minima. No barrier was calculated, nor any decomposition of the ligands, and each gas is the one written molecule, though some would condense or form larger ones."], "values": [{"quantity": "energy to take up the last ligand from its acid", "definition": "[the surface with 2 CH₃ on its Al atom and 2 F fewer] + CH₄ → [the surface with 3 CH₃ on its Al atom and 3 F fewer] + HF", "eV": {"r²SCAN+rVV10": 2.4, "HSE06-D3(BJ)": 2.2, "rev-vdW-DF2": 2.28, "RPBE": 2.36, "ωB97M-V": 2.34}, "agreement": "The 4 methods with dispersion agree on the sign, and span 0.20 eV, or 8% of r²SCAN+rVV10's value. RPBE, without dispersion, has the same sign as r²SCAN+rVV10."}, {"quantity": "energy for the atom to leave with its ligands", "definition": "[the surface with 3 CH₃ on its Al atom and 3 F fewer] → [the surface without its Al atom and 3 F] + Al(CH₃)₃", "eV": {"r²SCAN+rVV10": 2.74, "HSE06-D3(BJ)": 2.83, "rev-vdW-DF2": 2.45, "RPBE": 1.41, "ωB97M-V": 2.64}, "agreement": "The 4 methods with dispersion agree on the sign, and span 0.38 eV, or 14% of r²SCAN+rVV10's value. RPBE, without dispersion, has the same sign as r²SCAN+rVV10."}, {"quantity": "energy for the atom to leave as its plain halide", "definition": "[the starting surface] → [the surface without its Al atom and 3 F] + AlF₃", "eV": {"r²SCAN+rVV10": 4.46, "HSE06-D3(BJ)": 4.29, "rev-vdW-DF2": 3.89, "RPBE": 2.86, "ωB97M-V": 4.3}, "agreement": "The 4 methods with dispersion agree on the sign, and span 0.57 eV, or 13% of r²SCAN+rVV10's value. RPBE, without dispersion, has the same sign as r²SCAN+rVV10."}, {"quantity": "energy of the whole removal from this site", "definition": "[the starting surface] + 3 CH₄ → [the surface without its Al atom and 3 F] + Al(CH₃)₃ + 3 HF", "eV": {"r²SCAN+rVV10": 10.43, "HSE06-D3(BJ)": 9.86, "rev-vdW-DF2": 9.62, "RPBE": 8.47, "ωB97M-V": 10.09}, "agreement": "The 4 methods with dispersion agree on the sign, and span 0.81 eV, or 8% of r²SCAN+rVV10's value. RPBE, without dispersion, has the same sign as r²SCAN+rVV10."}, {"quantity": "dimerisation energy of the product", "definition": "2 Al(CH₃)₃ → (Al(CH₃)₃)₂", "eV": {"r²SCAN+rVV10": -1.12, "HSE06-D3(BJ)": -1.05, "rev-vdW-DF2": -0.88, "RPBE": -0.45, "ωB97M-V": -0.97}, "agreement": "The 4 methods with dispersion agree on the sign, and span 0.24 eV, or 21% of r²SCAN+rVV10's value. RPBE, without dispersion, has the same sign as r²SCAN+rVV10."}, {"quantity": "energy to take up the last ligand from another reagent", "definition": "[the surface with 2 CH₃ on its Al atom and 2 F fewer] + Al(CH₃)₃ → [the surface with 3 CH₃ on its Al atom and 3 F fewer] + AlF(CH₃)₂", "eV": {"r²SCAN+rVV10": 0.23, "HSE06-D3(BJ)": 0.16, "rev-vdW-DF2": 0.17, "RPBE": 0.3, "ωB97M-V": 0.23}, "agreement": "The 4 methods with dispersion agree on the sign, and span 0.07 eV, or 30% of r²SCAN+rVV10's value. RPBE, without dispersion, has the same sign as r²SCAN+rVV10."}, {"quantity": "energy of the whole removal from this site by that reagent", "definition": "[the starting surface] + 2 Al(CH₃)₃ → [the surface without its Al atom and 3 F] + 3 AlF(CH₃)₂", "eV": {"r²SCAN+rVV10": 3.92, "HSE06-D3(BJ)": 3.75, "rev-vdW-DF2": 3.31, "RPBE": 2.29, "ωB97M-V": 3.74}, "agreement": "The 4 methods with dispersion agree on the sign, and span 0.61 eV, or 16% of r²SCAN+rVV10's value. RPBE, without dispersion, has the same sign as r²SCAN+rVV10."}], "notes": ["In the search for the surface with 2 CH₃ on its Al atom and 2 F fewer, the learned potential met a form 1.50 eV below the given one, in which a ligand was no longer bonded to the reacting atom, and which DFT didn't calculate (DFT met a form 0.79 eV lower in which a ligand was no longer bonded to the reacting atom). That form was passed over, so the state may be metastable.", "With 2 CH₃, the Al atom has moved 2.2 Å from its place in the rebuilt surface.", "In the search for the surface with 3 CH₃ on its Al atom and 3 F fewer, the learned potential met a form 1.77 eV below its own lowest, in which a ligand was no longer bonded to the reacting atom, and which DFT didn't calculate. That form was passed over, so the state may be metastable.", "With 3 CH₃, the Al atom has moved 2.1 Å from its place in the rebuilt surface."], "states": {"about": "All of these are r²SCAN+rVV10's, unless a key names another method. An atom's number is its place in the cell, and a bonded neighbour is any atom within about 1.3 times the sum of the covalent radii. A slab's gap and edges are those of the whole thin slab at its k-points, surface states and underside included, so they aren't the material's own. Where a molecule has no bound empty level, its LUMO is a state of its box. The dipole is the whole cell's, and is positive where its positive end is on top. Numbers differ from state to state. Positions are those of the reacting atom, its ligands and their bonded neighbours, or of the atoms around a vacancy, with the vacuum along +z.", "each": [{"state": "the starting surface", "formula": "Al₅₆O₇₀F₂₈", "other_starts_relaxed_by_dft_lie_higher_by_eV": [0.2, 0.27, 0.4, 0.97], "bonded_neighbours_Å": {"Al144": "F136 1.73, F149 1.85, F150 1.91, O127 1.89, O125 1.92, O121 1.93"}, "bonds_that_tie_it_to_the_surface_Å": {"Al144": [1.73, 1.85, 1.89, 1.91, 1.92, 1.93]}, "bader_charges_e": {"Al144": 2.62}, "gap_eV": {"r²SCAN+rVV10": 5.84, "HSE06-D3(BJ)": 6.89}, "band_edges_from_the_vacuum_eV": {"r²SCAN+rVV10": {"highest_filled": -8.89, "lowest_empty": -3.05}, "HSE06-D3(BJ)": {"highest_filled": -9.8, "lowest_empty": -2.9}}, "dipole_e_Å": 0.89, "positions_Å": "O121 10.51 3.51 14.92; O125 9.64 1.13 14.73; O127 12.09 1.51 14.76; F136 9.49 2.67 16.96; Al144 10.77 1.96 16.04; F149 10.54 0.27 16.77; F150 12.40 2.51 16.88"}, {"state": "the surface with 2 CH₃ on its Al atom and 2 F fewer", "formula": "Al₅₆C₂H₆O₇₀F₂₆", "other_starts_relaxed_by_dft_lie_higher_by_eV": [0.16, 0.39, 0.45, 0.54, 0.6, 1.25, 1.43, 1.62], "bonded_neighbours_Å": {"Al144": "F148 1.82, O125 1.84, C153 1.92, C157 2.11"}, "bonds_that_tie_it_to_the_surface_Å": {"Al144": [1.82, 1.84]}, "ligands'_bonds_to_metal_atoms_Å": ["CH₃: C153–Al144 1.92", "CH₃: C157–Al143 2.08, C157–Al144 2.11"], "rise_from_its_starting_place_Å": 0.72, "bader_charges_e": {"Al144": 2.47, "C153": -0.78, "C157": -0.98, "sum over the ligands": -1.49}, "gap_eV": {"r²SCAN+rVV10": 5.86, "HSE06-D3(BJ)": 6.87}, "dipole_e_Å": 1.47}, {"state": "the surface with 3 CH₃ on its Al atom and 3 F fewer", "formula": "Al₅₆C₃H₉O₇₀F₂₅", "other_starts_relaxed_by_dft_lie_higher_by_eV": [0.21, 0.21, 0.22, 0.53, 2.23, 2.38, 2.39], "bonded_neighbours_Å": {"Al143": "O125 1.83, C160 1.93, C156 2.15, C152 2.17"}, "bonds_that_tie_it_to_the_surface_Å": {"Al143": [1.83]}, "ligands'_bonds_to_metal_atoms_Å": ["CH₃: C152–Al142 2.06, C152–Al143 2.17", "CH₃: C156–Al140 2.05, C156–Al143 2.15", "CH₃: C160–Al143 1.93"], "rise_from_its_starting_place_Å": 0.68, "bader_charges_e": {"Al143": 2.43, "C152": -0.96, "C156": -0.99, "C160": -0.77, "sum over the ligands": -2.28}, "gap_eV": {"r²SCAN+rVV10": 6.03, "HSE06-D3(BJ)": 6.97}, "band_edges_from_the_vacuum_eV": {"r²SCAN+rVV10": {"highest_filled": -7.8, "lowest_empty": -1.77}, "HSE06-D3(BJ)": {"highest_filled": -8.61, "lowest_empty": -1.64}}, "dipole_e_Å": 1.7, "positions_Å": "O125 9.39 1.11 15.00; Al140 8.99 3.94 15.41; Al142 9.86 -0.60 15.38; Al143 8.85 1.44 16.72; C152 10.00 -0.26 17.41; H153 9.32 -0.85 18.02; H154 10.94 -0.82 17.33; H155 10.37 0.55 18.07; C156 9.39 3.42 17.35; H157 9.92 4.40 17.28; H158 8.66 3.56 18.14; H159 10.27 2.88 17.76; C160 7.15 1.14 17.57; H161 7.23 1.25 18.66; H162 6.78 0.14 17.37; H163 6.40 1.85 17.22"}, {"state": "CH₄", "formula": "CH₄", "bonded_neighbours_Å": {"H1": "C2 1.09"}, "bader_charges_e": {"H1": -0.01, "C2": 0.02}}, {"state": "HF", "formula": "HF", "bonded_neighbours_Å": {"H1": "F2 0.92"}, "bader_charges_e": {"H1": 0.72, "F2": -0.72}}, {"state": "the surface without its Al atom and 3 F", "formula": "Al₅₅O₇₀F₂₅", "other_starts_relaxed_by_dft_lie_higher_by_eV": [0.55, 0.56, 0.66, 0.76, 0.76, 0.93], "bonded_neighbours_Å": {"O125": "Al143 1.69, Al119 1.81, Al106 1.92", "O127": "Al144 1.74, Al113 1.78, Al106 1.87", "O121": "Al141 1.74, Al117 1.78, Al106 1.86", "Al141": "F147 1.64, F134 1.88, O133 1.74, O121 1.74", "Al143": "O125 1.69, O120 1.70, O129 1.71", "F148": "Al144 1.64", "Al119": "O133 1.77, O125 1.81, O88 1.90, O101 1.94, O98 2.00, F136 1.81", "F136": "Al119 1.81, Al110 1.83"}, "gap_eV": {"r²SCAN+rVV10": 5.66, "HSE06-D3(BJ)": 6.65}, "dipole_e_Å": 0.97, "positions_Å": "Al119 8.04 1.61 13.92; O121 10.47 3.60 14.77; O125 9.54 1.13 14.81; O127 12.18 1.55 14.78; F136 6.96 0.37 14.67; Al141 8.96 3.99 15.53; Al143 9.84 -0.53 15.00; F148 13.44 2.67 17.14"}, {"state": "Al(CH₃)₃", "formula": "AlC₃H₉", "bonded_neighbours_Å": {"Al1": "C2 1.95, C10 1.95, C6 1.95"}, "bader_charges_e": {"Al1": 2.35, "C2": -0.75, "C6": -0.75, "C10": -0.75}, "homo_lumo_gap_eV": {"r²SCAN+rVV10": 5.76, "HSE06-D3(BJ)": 6.41}, "positions_Å": "Al1 8.61 8.16 8.60; C2 8.59 7.18 6.91; H3 7.78 6.46 6.83; H4 8.52 7.86 6.05; H5 9.53 6.63 6.78; C6 7.42 7.62 10.05; H7 7.60 6.58 10.34; H8 7.52 8.23 10.95; H9 6.37 7.66 9.74; C10 9.84 9.66 8.85; H11 9.34 10.53 9.27; H12 10.62 9.39 9.57; H13 10.35 9.97 7.93"}, {"state": "AlF₃", "formula": "AlF₃", "bonded_neighbours_Å": {"Al1": "F4 1.63, F3 1.63, F2 1.63"}, "bader_charges_e": {"Al1": 2.6, "F4": -0.87}}, {"state": "(Al(CH₃)₃)₂", "formula": "Al₂C₆H₁₈", "bonded_neighbours_Å": {"Al1": "C6 1.95, C2 1.96, C15 2.13, C10 2.13", "Al14": "C23 1.95, C19 1.95, C15 2.13, C10 2.13"}, "bader_charges_e": {"Al1": 2.39, "Al14": 2.39, "C23": -0.72}}, {"state": "AlF(CH₃)₂", "formula": "AlC₂H₆F", "bonded_neighbours_Å": {"Al1": "F2 1.66, C3 1.94, C7 1.94"}, "bader_charges_e": {"Al1": 2.41, "F2": -0.89, "C7": -0.77}}]}, "run_times": ["r²SCAN+rVV10 relaxation in our DFT code, with the learned potential PET-MAD choosing the steps, 43 runs (150 to 163 atoms): 52 to 509 s each on 16 vCPUs (AMD EPYC, AMD EPYC 9755, Intel Xeon, Intel Xeon 6975P-C).", "r²SCAN+rVV10 single point in our DFT code, with a search for lower electronic states, 42 runs (150 to 163 atoms): 54 to 229 s each on 16 vCPUs (AMD EPYC, AMD EPYC 9755, Intel Xeon, Intel Xeon 6975P-C).", "search for low forms with the learned potential PET-MAD and D3(BJ), 15 runs (150 to 163 atoms): 1,162 to 7,473 s each on 16 vCPUs (AMD EPYC, Intel Xeon).", "search for low forms with the learned potential PET-MAD and D3(BJ), 2 runs (154 atoms): 2,964 to 3,187 s each on 32 vCPUs (AMD EPYC, Intel Xeon).", "rev-vdW-DF2 single point in our DFT code, with a search for lower electronic states, 5 runs (150 to 163 atoms): 59 to 121 s each on 16 vCPUs (AMD EPYC, AMD EPYC 9755).", "RPBE single point in our DFT code, with a search for lower electronic states, 5 runs (150 to 163 atoms): 62 to 79 s each on 16 vCPUs (AMD EPYC 9755, Intel Xeon).", "HSE06-D3(BJ) single point in our DFT code, with a search for lower electronic states, 4 runs (150 to 160 atoms): 13 to 21 s each on one H100.", "ωB97M-V single point in our DFT code, with a search for lower electronic states, 4 runs (150 to 160 atoms): 32 to 36 s each on one H100.", "HSE06-D3(BJ) single point in our DFT code, with a search for lower electronic states (163 atoms): 378 s on 16 vCPUs (Intel Xeon).", "ωB97M-V single point in our DFT code, with a search for lower electronic states (163 atoms): 899 s on 16 vCPUs (AMD EPYC).", "search for a molecule's low forms with the learned potential OrbMol-v2, 6 runs (2 to 25 atoms): 12 to 242 s each on 8 vCPUs (AMD EPYC).", "r²SCAN+rVV10 relaxation of a molecule in our DFT code, with the learned potential OrbMol-v2 choosing the steps, 6 runs (2 to 26 atoms): 12 to 42 s each on 16 vCPUs (AMD EPYC).", "r²SCAN+rVV10 single point of a molecule in our DFT code, with a search for lower electronic states, 6 runs (2 to 26 atoms): 29 to 67 s each on 8 vCPUs (AMD EPYC).", "rev-vdW-DF2 single point of a molecule in our DFT code, with a search for lower electronic states, 6 runs (2 to 26 atoms): 18 to 33 s each on 8 vCPUs (AMD EPYC).", "RPBE single point of a molecule in our DFT code, with a search for lower electronic states, 6 runs (2 to 26 atoms): 9 to 19 s each on 8 vCPUs (AMD EPYC).", "HSE06-D3(BJ) single point of a molecule in our DFT code, with a search for lower electronic states, 5 runs (2 to 13 atoms): 19 to 41 s each on 8 vCPUs (AMD EPYC).", "ωB97M-V single point of a molecule in our DFT code, with a search for lower electronic states, 3 runs (2 to 5 atoms): 63 to 72 s each on 8 vCPUs (AMD EPYC).", "a run of our DFT code that needed more memory, 2 runs (10 to 13 atoms): 31 to 49 s each on 8 vCPUs (AMD EPYC).", "ωB97M-V single point of a molecule in our DFT code, with a search for lower electronic states, 3 runs (10 to 26 atoms): 17 to 19 s each on one H200.", "HSE06-D3(BJ) single point of a molecule in our DFT code, with a search for lower electronic states (26 atoms): 14 s on one H200."]}